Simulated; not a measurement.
{"formula": "Zn2GeSiN4", "space_group": "I-4", "property": "Seebeck coefficient against doping and temperature", "of": {"carriers": "holes"}, "method": {"name": "Boltzmann equation at a constant relaxation time, on r²SCAN's bands with spin–orbit coupling", "program": "The DFT code and BoltzTraP2 26.3.1"}, "notes": ["BoltzTraP2 interpolated the bands from 508 k-points that symmetry leaves distinct, and misses further points near the edges by about 1 meV.", "Each mass is that of one parabolic band with as many holes and the same conductivity or Seebeck coefficient.", "The values without an axis are for grains of all orientations side by side.", "While one sign of carrier conducts, the coefficient depends on how the relaxation time changes with energy, and not on its length. The second set of values has scattering in proportion to the density of states, which in doped crystals missed measurements by more, nearly always falling short, and sometimes had the wrong sign.", "Doping only moves the Fermi level in the static crystal's bands, which is crude at 10²¹ per cm³. Phonon drag and polarons are left out, and whether the crystal can be so doped or so heated isn't calculated.", "The remaining notes are on the crystal's structure and ground state.", "The gap in r²SCAN is typically 20 to 30% too narrow, by our tests."], "caution": "Some of these results are doubtful; see the notes after them.", "values": {"net_doping_per_cm3": [1e+18, 1e+19, 1e+20, 1e+21], "seebeck_coefficient_microvolt_per_K": {"300 K": [742, 544, 351, 179], "600 K": [830, 632, 434, 238], "900 K": [865, 667, 469, 271]}, "seebeck_coefficient_with_scattering_by_density_of_states_microvolt_per_K": {"300 K": [617, 420, 231, 97], "600 K": [756, 558, 361, 181], "900 K": [824, 626, 428, 238]}, "seebeck_coefficient_by_axis_microvolt_per_K": {"a": {"300 K": [742, 544, 351, 178], "600 K": [828, 630, 432, 237], "900 K": [865, 666, 468, 270]}, "c": {"300 K": [741, 543, 350, 183], "600 K": [833, 635, 437, 242], "900 K": [867, 668, 470, 272]}}, "conductivity_over_relaxation_time_1e18_per_ohm_m_s": {"300 K": [0.018, 0.18, 1.8, 17], "600 K": [0.014, 0.14, 1.4, 13], "900 K": [0.011, 0.11, 1.1, 11]}, "conductivity_over_relaxation_time_by_axis_1e18_per_ohm_m_s": {"a": {"300 K": [0.019, 0.19, 1.9, 18], "600 K": [0.015, 0.15, 1.5, 14], "900 K": [0.012, 0.12, 1.2, 12]}, "c": {"300 K": [0.015, 0.15, 1.5, 14], "600 K": [0.012, 0.12, 1.2, 11], "900 K": [0.0097, 0.097, 0.97, 9.4]}}, "fermi_level_below_the_valence_band_top_eV": {"300 K": [-0.14, -0.08, -0.02, 0.05], "600 K": [-0.36, -0.24, -0.12, 0.0], "900 K": [-0.61, -0.43, -0.25, -0.06]}, "conductivity_mass_in_electron_masses": {"300 K": [1.6, 1.6, 1.6, 1.7], "600 K": [2.0, 2.0, 2.0, 2.1], "900 K": [2.5, 2.5, 2.5, 2.6]}, "seebeck_mass_in_electron_masses": {"300 K": [6.8, 6.9, 7.1, 8.0], "600 K": [6.8, 6.8, 6.8, 6.6], "900 K": [5.9, 5.9, 5.9, 5.8]}, "highest_power_factor_over_relaxation_time_1e10_W_per_m_K2_s": {"300 K": 53, "600 K": 76, "900 K": 80}, "doping_at_that_power_factor_per_cm3": {"300 K": 1e+21, "600 K": 1e+21, "900 K": 1e+21}, "seebeck_coefficient_at_that_power_factor_microvolt_per_K": {"300 K": 179, "600 K": 238, "900 K": 271}, "gap_of_these_bands_eV": 3.0}, "structure": {"cell": {"a": 4.496, "c": 8.515}, "sites": [["Zn", "2a", 0, 0, 0], ["Zn", "2c", 0, 0.5, 0.25], ["Ge", "2b", 0, 0, 0.5], ["Si", "2d", 0, 0.5, 0.75], ["N", "8g", 0.2059, 0.2607, 0.6299]], "relaxed_in": "r²SCAN", "starting_structure": "a calculated one from the Open Quantum Materials Database"}, "ground_state": {"method": "r²SCAN", "program": "dft", "energy_above_hull_meV_per_atom": 9, "magnetic_order": "none"}, "notes_on_the_results": {"notes": ["The bands have a gap of 3.00 eV, against a gap of 3.01 eV without spin–orbit coupling.", "Within 0.3 eV of their top, the valence bands have maxima at a point near k = (0.58, 0, 0) (4 valleys), at Γ (one valley, 0.02 eV lower), at the zone-boundary point k = (0.5, 0.5, 0) (2 valleys, 0.15 eV lower), at Γ (one valley, shared by 2 bands, 0.18 eV lower) and further off at other points. Here k is in the reciprocal axes of the conventional cell. Valleys with a barrier of under 15 meV between them count as one.", "The highest power factor is sought among the dopings of 10¹⁷ to 10²¹ per cm³ that give the coefficient the carriers' own sign, and leave the Fermi level within 0.5 eV of the gap. At 300, 600 and 900 K it is still rising at one of those limits."], "on_the_method": {"known_error": "In our only tests with gaps over 1 eV in r²SCAN, on three oxides and TiCoSb, whose gaps reach 2.2 eV, it fell short of all 14 measured coefficients, typically by a third."}}, "run_times": {"this_property": ["r²SCAN+SOC single point with band energies, 3 runs (8 atoms, 5×5×5 k-mesh): from 11 s (bands at 67 k-points) to 25 s (bands at 287 k-points) on 16 vCPUs (AMD EPYC), summing to 54 s.", "BoltzTraP2, band interpolation and Boltzmann transport (8 atoms, 12 bands, 508 irreducible k-points): 7 s on 4 vCPUs (AMD EPYC).", "BoltzTraP2, band interpolation and search for valleys (8 atoms, 12 bands, 508 irreducible k-points): 5 s on 4 vCPUs (AMD EPYC).", "Together these used 15 vCPU-minutes."]}}